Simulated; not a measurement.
{"material": "amorphous Zn₃₀Ga₂₉In₂₂Zr₁₉ oxide", "nominal_atomic_percent": {"Ga": 11.86, "In": 9.0, "O": 59.1, "Zn": 12.27, "Zr": 7.77}, "how_its_cells_were_made": "The learned potential PET-MAD-S 1.6 cooled 6 melts of about 99 atoms (starting temperature 3400 to 4000 K) at 74 to 87 K/ps, with its pressure corrected to DFT's, to 45% of their starting temperature, and then to 300 K in a few ps. VASP, in r²SCAN+rVV10 without spin, then relaxed each glass's atoms and volume at 0 K. Springs kept the hot anions from pairing. So fast a quench leaves more disorder than a real glass has, and the composition may really crystallise or unmix.", "cells": 6, "density": {"method": "The volume that VASP's r²SCAN+rVV10 gave after the learned potential's quench.", "known_error": "It was 4% from the measured density (root mean square) in 45 oxide glasses and dense films.", "g_per_cm3": 5.64}, "thermal_conductivity": {"method": "Calculated by the harmonic theory of Allen and Feldman, in r²SCAN+rVV10 without spin, by our plane-wave PAW DFT code. That relaxed each cell's atoms again at its volume, to 0.003 eV/Å, and found its force constants by perturbation theory, at 500 eV and Γ. They were interpolated to 4×4×4 wavevectors, with the long-ranged forces of the Born charges. A mode's diffusivity sums its couplings to the others by the heat flux, and we gave that sum's delta function a Gaussian's standard deviation of 0.99 to 1.1 meV, which is four spacings of the lower half of the modes. The modes have Bose–Einstein statistics, and the structure is frozen at every temperature. Anharmonicity, the long free paths of sound waves, any electrons' heat and a film's interfaces are left out.", "known_error": "It usually reads low, and it failed its check on films. For about 55 bulk oxide glasses at room temperature, it gave a median 0.8 of the measured value, and 0.65 to 1.1 for eight in ten. About a quarter of those were measured as diffusivities, which we multiplied by our own heat capacities. For 19 oxide and nitride films the median was 0.8 too, but that range was 0.5 to 1.6, and it predicted the changes between one laboratory's films no better than assuming none. In–Zn and In–Ga–Zn oxides read 0.45 to 0.75, and no oxide of Hf or Zr could be checked. Other temperatures are nearly unchecked, and the cold values can be much lower still, as Si₃N₄'s was at 100 K.", "numerical_tests": "In tests on three to fourteen oxide cells each, other k-points, a higher cutoff or HSE06 moved the value at 300 K by under 2%. Twice the atoms moved Al₂O₃'s by 2%, and SiO₂'s by −1 ± 8%. VASP's force constants, with our own sum, agreed within 3% in two cells.", "cautions": ["Some of these results are doubtful; see the notes after them."], "at_300_k_w_per_m_k": 0.838, "its_standard_error_over_the_cells": 0.01, "by_cell_at_300_k_w_per_m_k": {"1": 0.801, "2": 0.845, "3": 0.83, "4": 0.856, "5": 0.808, "6": 0.889}, "thermal_diffusivity_at_300_k_mm2_per_s": 0.331, "by_temperature_w_per_m_k": {"100 K": 0.466, "150 K": 0.617, "200 K": 0.719, "250 K": 0.789, "300 K": 0.838, "400 K": 0.898, "500 K": 0.93, "600 K": 0.949}, "notes_on_the_results": {"cautions": ["In cell 2, some interpolated modes away from Γ are imaginary, and are left out."]}}, "minimum_thermal_conductivity": {"method": "Cahill and Pohl's formula, for comparison, with the speeds of sound from Voigt's averages of VASP's r²SCAN+rVV10 elastic constants. For those a learned potential proposed how the ions follow a strain.", "known_error": "For about 75 oxides and nitrides, the value at 300 K was a median 1.0 times the measured one, and 0.7 to 1.6 for eight in ten. Such cells' Young's moduli average about a fifth under the measured ones, so the speeds are probably a tenth low.", "longitudinal_and_transverse_speeds_km_per_s": [5.22, 2.63], "at_300_k_w_per_m_k": 0.95, "at_high_temperature_w_per_m_k": 1.1}, "thermodynamics": {"method": "Our harmonic sums over the same r²SCAN+rVV10 modes of our DFT code, at constant volume.", "known_error": "They weren't checked against measurements. They leave out anharmonicity, expansion, the glass transition and the configurational entropy.", "heat_capacity_j_per_g_k": {"100 K": 0.199, "150 K": 0.291, "200 K": 0.361, "250 K": 0.412, "300 K": 0.449, "400 K": 0.495, "500 K": 0.521, "600 K": 0.537}, "vibrational_entropy_at_300_k_j_per_k_and_mole_of_atoms": 21.4, "zero_point_energy_mev_per_atom": 63.8}, "vibrations": {"method": "Our sums over the same harmonic r²SCAN+rVV10 modes and Allen–Feldman diffusivities of our DFT code, with the cells pooled. A participation ratio is 1 where all atoms share a mode's energy equally.", "known_error": "They weren't checked against measurements. In four cells of various glasses, VASP's wavenumbers agreed within about 5 cm⁻¹ (root mean square). So small a cell describes the lowest band poorly, and overstates a localised mode's participation ratio.", "columns": ["per cent of the modes", "their mean diffusivity in mm²/s", "per cent of the conductivity at 300 K", "their mean participation ratio at Γ", "per cent of the infrared intensity at Γ, by the Born charges of every cell"], "by_wavenumber_per_cm": {"0 to 50": [1.7, 0.929, 6.1, 0.18, 0.2], "50 to 100": [8.7, 0.47, 15.8, 0.29, 1.2], "100 to 150": [11.7, 0.42, 18.5, 0.33, 2.1], "150 to 200": [9.9, 0.401, 14.5, 0.4, 4.0], "200 to 250": [9.0, 0.351, 11.2, 0.41, 5.6], "250 to 300": [8.2, 0.265, 7.4, 0.4, 8.1], "300 to 350": [7.0, 0.23, 5.2, 0.35, 9.9], "350 to 400": [6.1, 0.221, 4.1, 0.28, 11.4], "400 to 450": [5.8, 0.231, 3.7, 0.25, 15.0], "450 to 500": [6.0, 0.227, 3.5, 0.25, 12.9], "500 to 550": [5.5, 0.236, 3.0, 0.23, 9.2], "550 to 600": [5.5, 0.231, 2.7, 0.23, 7.6], "600 to 650": [4.9, 0.213, 2.0, 0.2, 4.9], "650 to 700": [4.1, 0.198, 1.4, 0.16, 3.5], "700 to 750": [3.3, 0.151, 0.8, 0.12, 2.6], "750 to 800": [1.9, 0.087, 0.2, 0.06, 1.5], "800 to 850": [0.6, 0.014, 0.0, 0.02, 0.4]}}, "dielectric_response": {"method": "Perturbation theory in r²SCAN+rVV10 by our DFT code, on a shifted 2×2×2 mesh, with the ions' part from the harmonic modes at Γ. One soft mode can dominate that part in a cell, so these are medians over every cell.", "known_error": "These weren't themselves checked against measurements. In 356 oxide cells both constants were a median 2% above those of a method in VASP, whose static constant erred by about 25% against measured oxides. That one was 1.6 to 1.8 times too high for five of nine films with much La or Zr, and only 0.4 to 0.6 of the four highest measured constants, those of Nb₂O₅, SrTa₂O₆, LaLuO₃ and a bismuth borate.", "electronic_dielectric_constant": 4.02, "static_dielectric_constant": 16.0, "mean_born_charges_e": {"Ga": 2.97, "In": 3.27, "O": -2.2, "Zn": 2.14, "Zr": 4.98}}, "run_times": ["r²SCAN+rVV10 relaxation, perturbation theory with a field and Allen–Feldman sums in our DFT code, 6 runs (98 to 102 atoms): 581 to 768 s each on 16 vCPUs (AMD EPYC)."]}